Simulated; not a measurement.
{"formula": "ZnS", "space_group": "P6_3mc", "property": "relaxed structure and ground state", "method": {"name": "AM05", "program": "VASP 6.6.1", "in_general": "The crystal is relaxed with density functional theory in VASP, a plane-wave PAW code, using AM05, a GGA functional, with spin. DFT starts from a learned potential's guess (PET-MAD or PET-OMat) where that lies near the starting structure, and from the starting structure too where the guess goes far. A few collinear magnetic orders are tried wherever a moment survives, and the relaxation keeps the starting symmetry unless such an order lowers it. All this is at 0 K, for perfectly ordered crystals, without zero-point energy, spin–orbit coupling, a Hubbard U or long-range dispersion forces. VASP gives the energies, forces and stresses, and our own optimiser moves the atoms and the cell, with the stress corrected for the finite cutoff."}, "structure": {"cell": {"a": 3.794, "c": 6.217}, "sites": [["Zn", "2b", "1/3", "2/3", 0], ["S", "2b", "1/3", "2/3", 0.3745]], "relaxed_in": "AM05", "starting_structure": "a measured one from the Crystallography Open Database", "before_relaxation": {"space_group": "P6_3mc", "cell": {"a": 3.823, "c": 6.261}, "sites": [["Zn", "2b", "1/3", "2/3", 0], ["S", "2b", "1/3", "2/3", 0.3748]]}}, "values": {"volume_Å3_per_atom": 19.38, "density_g_per_cm3": 4.17, "band_gap_eV": 2.25, "least_direct_gap_eV": 2.25, "magnetic_order": "none"}, "measured": ["Measured at an unlisted temperature: a = 3.823 Å and c = 6.261 Å (Kisi and Elcombe, Acta Crystallographica C, 1989; COD 1100044). The relaxed volume is 2.2% smaller. In the measured cell, the relaxed fractional coordinates put every atom within 0.01 Å of its measured place."], "notes_on_the_results": {"notes": ["Relaxed ZnS: space group P6_3mc, 4 atoms in the primitive cell, 19.38 Å³ per atom, 4.17 g/cm³", "Neighbours: Zn has 4 S at 2.33 Å [ZnS₄ tetrahedron]. S has 4 Zn at 2.33 Å. The shortest Zn–Zn distance is 3.79 Å.", "Elemental S couldn't be calculated in AM05, so there is no formation energy.", "Magnetism: no moments survive from a start with parallel spins.", "Band gap (AM05): 2.25 eV, direct, at Γ."]}, "run_times": {"this_calculation": ["VASP, AM05 single point, 2 runs (4 atoms): 9 s (75 k-points, spin-polarised, light settings) and 12 s (320 k-points) on 16 vCPUs (AMD EPYC).", "The learned potential PET-OMat, finite-difference Hessian to precondition DFT's relaxation (4 atoms): 9 s on 4 vCPUs (AMD EPYC).", "VASP, AM05 relaxation (4 atoms, 75 k-points, 3 steps): 20 s on 16 vCPUs (AMD EPYC).", "VASP, AM05 single point with band energies (4 atoms, 144 k-points, bands at 91 k-points): 20 s on 16 vCPUs (AMD EPYC).", "Together these used 17 vCPU-minutes."]}}